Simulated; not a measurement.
{"formula": "KSnH3", "space_group": "P2_1/m", "property": "refractive index and optical absorption", "method": {"name": "r²SCAN by independent particles, moved to HSE06's gap, without excitons, local fields, phonons or spin–orbit coupling", "program": "dft", "known_error": "In our tests on 54 crystals with direct gaps over 1.2 eV, it missed the refractive index measured below the gap by 3% on average, while Abbe numbers were about a quarter too high, and absorption near the edge was often only half the measured."}, "notes": ["Local fields would lower the index and the absorption most for light polarised perpendicular to its layers. In our tests on four layered semiconductors, that index less the one within the layers was 0.2 to 0.6 too high, so a large birefringence may be half the real one, and a small one many times too small or of the wrong sign.", "The onsets share the error of HSE06's gap. In our tests on 150 semiconductors to which it gave 1 to 4 eV, HSE06 missed the measured gap by 0.3 eV on average, and was up to about 1 eV too narrow in ionic ones.", "Coordinates of k are in the reciprocal axes of the conventional cell.", "The remaining notes are on the crystal's structure and ground state.", "The gap in r²SCAN is typically 20 to 30% too narrow, by our tests."], "caution": "The crystal's structure or ground state is in some doubt; see the notes after the results.", "values": {"refractive_index_at_long_wavelengths": 2.07, "electronic_permittivity": 4.29, "refractive_index_at_589_nm": 2.27, "refractive_index_at_589_nm_by_polarisation": {"at 7° from c": 2.12, "nearly perpendicular to the bc plane": 2.27, "along b": 2.4}, "birefringence_at_long_wavelengths": 0.145, "birefringence_at_589_nm": 0.278, "abbe_number": null, "onset_of_direct_absorption_at_1_per_μm_eV": 2.66, "onset_above_band_gap_eV": 0.05, "onset_of_direct_absorption_at_10_per_μm_eV": 3.0, "direct_absorption_at_589_nm_per_μm": 0, "efficiency_of_an_ideal_solar_cell_0.5_μm_thick_by_direct_absorption_percent": 9.1}, "structure": {"cell": {"a": 4.95, "b": 5.615, "c": 7.212, "beta": 107.3}, "sites": [["K", "2e", 0.155, 0.25, 0.2797], ["Sn", "2e", 0.3946, 0.25, 0.8349], ["H", "2e", 0.7516, 0.25, 0.8209], ["H", "4f", 0.2953, 0.0212, 0.6496]], "relaxed_in": "r²SCAN", "starting_structure": "a calculated one from the Alexandria database"}, "ground_state": {"method": "r²SCAN", "program": "dft", "energy_above_hull_meV_per_atom": 46, "magnetic_order": "none"}, "notes_on_the_results": {"notes": ["Every transition is moved up by 0.38 eV, which makes the least direct gap 2.66 eV, as in HSE06. The band gap in HSE06 is 2.61 eV, and without phonons nothing is absorbed between the two.", "The transition across r²SCAN's least direct gap, at a point near k = (0, 0.11, 0), is allowed: its Kane energy 2|p|²/m is 1.59 eV, as a mean over polarisations.", "Some polarisation reaches 1 per μm at 2.66 eV, and at 3.00 eV all of them do, a spread of 0.33 eV. The first polarisation lies along b and the last nearly perpendicular to the ab plane, 90° apart.", "Up to 10 eV, the mean ε₂, smoothed by 0.1 eV, has peaks of 6.3 at 3.9 eV, 4.2 at 4.9 eV and 4.9 at 5.9 eV.", "The mean index rises by 0.2421 from 656 to 486 nm, for an Abbe number of 5.2, which doesn't count, since the crystal absorbs at or near those wavelengths.", "Sunlight (AM1.5G) offers 4.9 mA/cm² above the band gap of 2.61 eV, of which a film 500 nm thick on a mirror, with no reflection at its front, absorbs 4.3 by direct transitions. With only the radiative loss of a perfect absorber with that gap, a film's efficiency would be 9.1%.", "The remaining notes are on the crystal's structure and ground state.", "Another structure of this formula, one built by analogy with a form of KSiH₃, in space group Pnma, lies 8 meV per atom below the crystal."]}, "run_times": {"this_property": ["HSE06 single point with band energies (10 atoms, 54 k-points, bands at 5 k-points): 5 s on 16 vCPUs (AMD EPYC).", "r²SCAN single point with independent-particle optics (10 atoms, 90 k-points, 45-point k-mesh for the optics, 64 bands, k·p interpolation between the k-points): 35 s on 4 vCPUs (Intel Xeon).", "r²SCAN single point with independent-particle optics (10 atoms, 90 k-points, 1 k-point for the optics, 17 empty bands): 14 s on 4 vCPUs (Intel Xeon).", "Together these used 4.6 vCPU-minutes."]}}